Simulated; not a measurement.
{"formula": "CaLaMgAl2Si3O12(OH)", "space_group": "P2_1/m", "property": "relaxed structure and formation energy", "method": {"name": "r²SCAN", "program": "dft", "known_error": "On oxides and halides in our tests, it missed measured formation enthalpies by 0.07 eV per atom and volumes by 1% on average. Its competing phases and elements may have used any of our builds. Put on one zero, their energies agreed within 0.13 meV per atom in nine of ten, but about one magnetic run in fifty ended in another state."}, "notes": ["A learned potential took the relaxation's first steps, and DFT finished it. No distortion of lower symmetry was looked for, except any that an order of spins or orbitals brings, so the crystal may be unstable against one.", "The hull is built from a list of measured and predicted phases of these elements, in the same method. Most of those were relaxed by a learned potential and then loosely by DFT, which in a few left the potential's cell as it was.", "A label such as Al1 counts that element's sites, in the structure's order.", "Our list of phases has no other structure of this formula, so none was compared.", "The gap in r²SCAN is typically 20 to 30% too narrow, by our tests."], "structure": {"cell": {"a": 8.921, "b": 5.667, "c": 10.113, "beta": 114.45}, "sites": [["Ca", "2e", 0.2368, 0.25, 0.348], ["La", "2e", 0.4071, 0.25, 0.0741], ["Mg", "2e", 0.2922, 0.25, 0.711], ["Al", "2a", 0, 0, 0], ["Al", "2c", 0, 0, 0.5], ["H", "2e", 0.0552, 0.25, 0.8183], ["Si", "2e", 0.6643, 0.25, 0.4612], ["Si", "2e", 0.6846, 0.25, 0.7821], ["Si", "2e", 0.8178, 0.25, 0.1815], ["O", "2e", 0.0465, 0.25, 0.6253], ["O", "2e", 0.079, 0.25, 0.9226], ["O", "2e", 0.4884, 0.25, 0.3259], ["O", "2e", 0.535, 0.25, 0.8295], ["O", "2e", 0.6233, 0.25, 0.6058], ["O", "2e", 0.9367, 0.25, 0.0926], ["O", "2e", 0.9565, 0.25, 0.3519], ["O", "4f", 0.2058, 0.5114, 0.1567], ["O", "4f", 0.2347, 0.5071, 0.5352], ["O", "4f", 0.3058, 0.5246, 0.8588]], "relaxed_in": "r²SCAN", "before_relaxation": {"source": "a calculated one from the Materials Project", "space_group": "P2_1/m", "cell": {"a": 8.992, "b": 5.743, "c": 10.171, "beta": 114.41}, "sites": [["Ca", "2e", 0.2382, 0.25, 0.3478], ["La", "2e", 0.4064, 0.25, 0.072], ["Mg", "2e", 0.296, 0.25, 0.7092], ["Al", "2a", 0, 0, 0], ["Al", "2c", 0, 0, 0.5], ["H", "2e", 0.0592, 0.25, 0.8179], ["Si", "2e", 0.6635, 0.25, 0.4612], ["Si", "2e", 0.6863, 0.25, 0.7824], ["Si", "2e", 0.8147, 0.25, 0.1803], ["O", "2e", 0.05, 0.25, 0.6253], ["O", "2e", 0.0809, 0.25, 0.9227], ["O", "2e", 0.4898, 0.25, 0.3224], ["O", "2e", 0.5382, 0.25, 0.8318], ["O", "2e", 0.6187, 0.25, 0.6043], ["O", "2e", 0.9333, 0.25, 0.0902], ["O", "2e", 0.9549, 0.25, 0.3509], ["O", "4f", 0.2039, 0.5114, 0.1587], ["O", "4f", 0.2347, 0.5076, 0.5327], ["O", "4f", 0.3092, 0.5254, 0.8593]]}}, "values": {"formation_energy_eV_per_atom": -3.172, "energy_above_hull_meV_per_atom": 0, "cohesive_energy_eV_per_atom": 6.27, "band_gap_eV": 5.23, "gap_is_direct": false, "least_direct_gap_eV": 5.25, "density_g_per_cm3": 3.93, "volume_Å3_per_atom": 10.58, "magnetic_order": "none", "dimensions_of_bonding": 3, "is_polar": false, "nearest_neighbours_Å": {"H–O": 0.99, "Si–O": 1.59, "Al–O": 1.83, "Mg–O": 1.99, "La–O": 2.34, "Ca–O": 2.35}, "neighbours": {"Ca": "9 O (6 at 2.35 to 2.52 and 3 at 2.85 to 3.05 Å) [1 more O at 3.35 Å]", "La": "10 O at 2.34 to 2.97 Å [1 more O at 3.12 Å]", "Mg": "6 O at 1.99 to 2.19 Å [MgO₆ octahedron, angles 79 to 109°]", "Al1": "6 O (2 at 1.87, 2 at 1.89 and 2 at 1.91 Å) [AlO₆ octahedron, angles 83 to 97°]", "Al2": "6 O (2 at 1.83, 2 at 1.97 and 2 at 1.98 Å) [AlO₆ octahedron, angles 84 to 96°]", "H": "1 O at 0.99 Å, facing 1 O at 1.92 Å (O–H···O 171°)", "Si1, Si2 and Si3": "4 O at 1.59 to 1.65 Å [SiO₄ tetrahedron, angles 101 to 114°]", "O1": "2 Al at 1.83 Å and 1 Mg at 2.00 Å", "O2": "1 H at 0.99 Å, 2 Al at 1.89 Å (Al–O–Al 97°) and 1 La at 2.68 Å", "O3": "1 Si at 1.60 Å, 1 La at 2.34 Å and 1 Ca at 2.35 Å", "O4": "1 Si at 1.59 Å, 1 Mg at 1.99 Å and 2 La at 2.97 Å", "O5": "2 Si at 1.63 and 1.65 Å (151° apart) and 2 Ca at 3.05 Å", "O6": "1 Si at 1.65 Å, 2 Al at 1.91 Å and 1 Ca at 2.85 Å", "O7": "1 Si at 1.65 Å, 2 Al at 1.98 Å and 1 Ca at 2.52 Å", "O8": "1 Si at 1.63 Å, 1 Al at 1.87 Å (Si–O–Al 125°), 1 Ca at 2.36 Å and 1 La at 2.71 Å", "O9": "1 Si at 1.64 Å, 1 Al at 1.97 Å, 1 Mg at 2.19 Å and 1 Ca at 2.39 Å", "O10": "1 Si at 1.62 Å, 1 Mg at 2.13 Å and 2 La at 2.52 and 2.69 Å"}, "shortest_distances_of_other_pairs_Å": {"Al–Al": 2.83, "Mg–Al": 2.96, "Al–Si": 3.11, "Si–Si": 3.17, "Mg–Si": 3.27, "Ca–Si": 3.32, "La–Si": 3.36, "La–Mg": 3.38, "Ca–Al": 3.39, "Ca–Mg": 3.5, "Ca–La": 3.67, "La–Al": 3.68, "La–La": 3.88}, "lowest_mixture_of_other_formulas": [{"formula": "La2Si2O7", "space_group": "P-1", "share_of_atoms": 0.25, "formation_energy_eV_per_atom": -3.49, "structure_is_from": "the Materials Project"}, {"formula": "Ca2Mg5Si8O22(OH)2", "space_group": "C2/m", "share_of_atoms": 0.233, "formation_energy_eV_per_atom": -2.995, "structure_is_from": "the Materials Project"}, {"formula": "Ca3Al2Si3O12", "space_group": "Ia-3d", "share_of_atoms": 0.227, "formation_energy_eV_per_atom": -3.313, "structure_is_from": "the Materials Project"}, {"formula": "Mg2Al2SiO5(OH)4", "space_group": "P2_1", "share_of_atoms": 0.153, "formation_energy_eV_per_atom": -2.513, "structure_is_from": "the Materials Project"}, {"formula": "Al2O3", "space_group": "R-3c", "share_of_atoms": 0.114, "formation_energy_eV_per_atom": -3.308, "structure_is_from": "the Materials Project"}, {"formula": "Al2SiO5", "space_group": "P-1", "share_of_atoms": 0.023, "formation_energy_eV_per_atom": -3.207, "structure_is_from": "the Materials Project"}], "energy_above_that_mixture_meV_per_atom": -14}, "notes_on_the_results": {"notes": ["Through its 9 O, Ca shares a face with 1 La, edges with 1 Mg, 4 Al and 5 Si, and corners with 2 Ca and 1 Si. Through its 10 O, La shares a face with 1 Ca, edges with 2 La, 3 Mg, 2 Al and 3 Si, and corners with 2 La and 3 Si. Through its 6 O, Mg shares edges with 1 Ca, 3 La and 2 Al, and corners with 5 Si. Through its 6 O, Al1 shares edges with 2 Ca, 2 La and 2 Al, and corners with 4 Si. Through its 6 O, Al2 shares edges with 2 Ca, 2 Mg and 2 Al, and corners with 4 Si. Through its 4 O, Si1 shares edges with 2 Ca, and corners with 1 Ca, 1 La, 2 Mg, 2 Al and 1 Si (Si–O–Si 151°). Through its 4 O, Si2 shares edges with 2 Ca and 2 La, and corners with 1 Mg, 2 Al and 1 Si (Si–O–Si 151°). Through its 4 O, Si3 shares edges with 1 Ca and 1 La, and corners with 2 La, 2 Mg and 4 Al.", "The formation energy is relative to fcc Ca, double hcp La, hcp Mg, fcc Al, H₂ molecules, diamond Si and O₂ molecules.", "The relaxed crystal is itself among the listed phases, one from the Materials Project, and the Materials Project or the COD lists a sample in its space group.", "No moments survive from a start with parallel spins.", "The band gap is indirect, from the zone-boundary point k = (0.5, 0.5, −0.5) to the zone-boundary point k = (0.5, 0, 0). The least direct gap lies at the zone-boundary point k = (0.5, 0.5, −0.5). Here k is in the reciprocal axes of the conventional cell."]}, "run_times": {"relaxation_and_ground_state": ["The learned potential PET-MAD, first guess at the structure, which DFT may not use (44 atoms): 24 s on 4 vCPUs (AMD EPYC).", "r²SCAN single point, 2 runs (44 atoms): 13 s (24 k-points, spin-polarised) and 22 s (96 k-points) on 16 vCPUs (AMD EPYC).", "r²SCAN relaxation (44 atoms, 24 k-points, 6 steps): 19 s on 16 vCPUs (AMD EPYC).", "r²SCAN single point with band energies, 2 runs (44 atoms, 24 k-points): 23 s (bands at 73 k-points) and 37 s (bands at 36 k-points) on 16 vCPUs.", "Together these used 32 vCPU-minutes."]}}